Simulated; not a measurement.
{"formula": "Tl(NH3)2Br", "space_group": "C2/c", "property": "band gap", "method": {"name": "HSE06, without phonons or spin–orbit coupling, but for the values that name the coupling", "program": "dft", "known_error": "In our tests on ten halides of Tl or Pb, HSE06 without spin–orbit coupling missed the measured gap by 0.3 eV on average, either way."}, "notes": ["HSE06's band edges were sought on its k-mesh, at points where the ground state's bands lie at or near their edges, and where its own levels pointed to a narrower gap. So a place that symmetry doesn't fix is usually taken from those bands, and is only rough.", "The change that spin–orbit coupling makes to the gap is from HSE06 made self-consistent with it.", "In our tests on five halides of Tl or Pb, HSE06's gap with the coupling was 0.4 to 1.0 eV narrower than the measured one.", "Coordinates of k are in the reciprocal axes of the conventional cell."], "values": {"band_gap_eV": 4.46, "gap_type": "indirect", "valence_top_at": "near k = (0.02, 0.52, −0.02)", "conduction_bottom_at": "near k = (0.49, 0.52, 0.21)", "least_direct_gap_eV": 4.49, "least_direct_gap_at": "near k = (0.49, 0.52, 0.21)", "band_gap_with_spin_orbit_eV": 4.3, "gap_type_with_spin_orbit": "indirect, but nearly direct", "least_direct_gap_with_spin_orbit_eV": 4.31}, "structure": {"cell": {"a": 9.879, "b": 9.088, "c": 6.069, "beta": 80.72}, "sites": [["Tl", "4e", 0, 0.1577, 0.25], ["N", "8f", 0.1787, 0.3701, 0.1913], ["H", "8f", 0.1312, 0.466, 0.2455], ["H", "8f", 0.2112, 0.3811, 0.0248], ["H", "8f", 0.2373, 0.1457, 0.7339], ["Br", "4e", 0, 0.7132, 0.25]], "relaxed_in": "r²SCAN+rVV10", "starting_structure": "a calculated one from the Alexandria database"}, "ground_state": {"method": "r²SCAN+rVV10", "program": "dft", "energy_above_hull_meV_per_atom": 12, "band_gap_eV": 3.83, "band_gap_with_spin_orbit_eV": 3.67, "magnetic_order": "none"}, "run_times": {"this_property": ["HSE06 single point with band energies, 2 runs (20 atoms): 14 s (18 k-points, bands at 4 k-points) and 18 s (3×3×3 k-mesh, bands at 8 k-points) on 16 vCPUs (Intel Xeon).", "HSE06+SOC single point with band energies (20 atoms, 18 k-points, bands at 4 k-points): 77 s on 16 vCPUs (AMD EPYC).", "Together these used 29 vCPU-minutes."]}}